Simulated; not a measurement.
{"formula": "Ag2NbVS4", "space_group": "P-6m2", "property": "altermagnetism and spin splitting", "method": {"name": "r²SCAN", "program": "dft", "known_error": "Its classing of a given order agreed with a second analysis for all 137 antiferromagnets in our tests, so it is as sure as the calculated order and structure."}, "notes": ["The remaining notes are on the crystal's structure and ground state.", "r²SCAN can give a metal moments that are too large, or that the real one lacks, and can choose the wrong order."], "caution": "The crystal's structure or ground state is in some doubt; see the notes after the results.", "values": {"is_altermagnet": false, "largest_spin_moment_within_a_sphere_μB": 1.07}, "structure": {"cell": {"a": 3.314, "c": 15.515}, "sites": [["Ag", "2g", 0, 0, 0.2546], ["Nb", "1c", "1/3", "2/3", 0], ["V", "1f", "2/3", "1/3", 0.5], ["S", "2g", 0, 0, 0.1004], ["S", "2g", 0, 0, 0.4083]], "relaxed_in": "r²SCAN", "starting_structure": "a calculated one from the Open Quantum Materials Database"}, "ground_state": {"method": "r²SCAN", "program": "dft", "energy_above_hull_meV_per_atom": 16, "magnetic_order": "antiferromagnetic"}, "notes_on_the_results": {"notes": ["In the calculated order, spins are opposed in 2/3 of the V–V pairs at 3.31 Å. The real crystal's pattern can be another.", "It isn't an altermagnet, since a translation takes one spin's atoms to the other's, which makes the two spins' bands the same at every k-point. None of the orders that were searched is one.", "The remaining notes are on the crystal's structure and ground state.", "In its magnetic order, a distortion strains the crystal by up to 0.3% and shifts atoms by up to 0.05 Å, which is averaged out in the structure that is given.", "The ground state's bands, in r²SCAN, touch or overlap only slightly, and that functional can close a real gap."]}}